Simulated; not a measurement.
{"formula": "Ti3NbC2P2", "space_group": "P3m1", "property": "Bader charges", "method": {"name": "r²SCAN, with Bader's analysis of the density", "program": "our DFT code", "known_error": "In our tests on over 100 crystals, our DFT code's and VASP's mean charges of an element differed by 0.01 e in the median, and by about 0.3 e at most, in perchlorates, where our DFT code's match a calculation with all the electrons."}, "notes": ["Sites are numbered by element in the order of the structure's list, and are given only where an element's atoms differ by 0.05 e or more.", "A Bader charge is not an oxidation state: in a salt it's usually smaller, and in an alloy it also counts how the atoms share the space.", "Our own script averages the atoms' charges, and gives any maximum of the density on a bond between two like atoms of a non-metal or metalloid to those atoms.", "Electrons between the atoms, as in an electride, count as an atom's unless the density has a maximum there."], "structure": {"cell": {"a": 3.216, "c": 11.463}, "sites": [["Ti", "1a", 0, 0, 0], ["Ti", "1a", 0, 0, 0.2928], ["Ti", "1b", "1/3", "2/3", 0.4943], ["Nb", "1b", "1/3", "2/3", 0.7943], ["C", "1c", "2/3", "1/3", 0.3936], ["C", "1c", "2/3", "1/3", 0.9024], ["P", "1a", 0, 0, 0.642], ["P", "1b", "1/3", "2/3", 0.1468]], "relaxed_in": "r²SCAN", "starting_structure": "a calculated one from the Open Quantum Materials Database"}, "values": {"mean_charges_e": {"Ti": 1.64, "Nb": 1.57, "C": -1.93, "P": -1.32}, "charges_of_unlike_sites_e": {"C1": -1.96, "C2": -1.9}, "mean_basin_volumes_Å3": {"Ti": 8.7, "Nb": 12.0, "C": 13.2, "P": 19.1}}, "ground_state": {"method": "r²SCAN", "program": "our DFT code", "energy_above_hull_meV_per_atom": 8, "magnetic_order": "none"}, "run_times": {"this_property": ["Our DFT code, r²SCAN single point with Bader charges (8 atoms, 900 k-points): 30 s on 4 vCPUs (AMD EPYC)."]}}